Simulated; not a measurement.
{"formula": "Ag2Ga2SeS3", "space_group": "C2", "property": "electronic permittivity and Born charges", "method": {"name": "HSE06 perturbation theory, with the ions held, on the structure from r²SCAN", "program": "dft", "known_error": "In our tests of HSE06 on 19 crystals without moments, the electronic permittivity was typically 2% from the measured one, and at worst 35% too low."}, "notes": ["The indices and the reflectance, at normal incidence, hold well below the gap and above the vibrations, and the polarisability is by Clausius and Mossotti's relation. A single permittivity is a mean over directions, and the single index and the reflectance follow from the mean electronic permittivity. The principal indices are listed lowest first, and the birefringence is their spread.", "Tensors have x along a and y in the plane of a and b, and a Born tensor is that of the atom at its site's listed position, with a row for each direction of the field. An element's sites are numbered in the structure's order.", "The structure's stability wasn't tested in HSE06.", "The remaining notes are on the crystal's structure and ground state.", "r²SCAN puts Cu's and Ag's filled d levels too high, so such a compound's gap is typically 0.6 to 1.1 eV too narrow, and can close."], "caution": "Some of these results are doubtful; see the notes after them.", "structure": {"cell": {"a": 11.988, "b": 5.764, "c": 5.876, "beta": 118.56}, "sites": [["Ag", "4c", 0.1349, 0, 0.871], ["Ga", "4c", 0.1261, 0.4826, 0.3805], ["Se", "2a", 0, 0.7102, 0], ["S", "2b", 0, 0.2735, 0.5], ["S", "4c", 0.2489, 0.2325, 0.2919]], "relaxed_in": "r²SCAN", "starting_structure": "a calculated one from the Materials Project"}, "values": {"electronic_permittivity": 6.05, "refractive_index": 2.46, "principal_refractive_indices": [2.421, 2.466, 2.492], "birefringence": 0.071, "reflectance_below_the_gap": 0.178, "electronic_polarisability_Å3_per_formula_unit": 26.7, "electronic_permittivity_tensor": [[5.87, 0, -0.06], [0, 6.08, 0], [-0.06, 0, 6.2]], "born_charges_e": [{"site": "Ag", "mean": 1.11, "tensor": [[1.0, 0.04, -0.11], [0.01, 1.2, 0.05], [-0.11, -0.03, 1.12]]}, {"site": "Ga", "mean": 2.77, "tensor": [[2.81, 0.1, 0.08], [-0.12, 2.7, 0.22], [0.07, -0.26, 2.8]]}, {"site": "Se", "mean": -1.72, "tensor": [[-1.23, 0, -0.16], [0, -1.53, 0], [-0.25, 0, -2.4]]}, {"site": "S1", "mean": -2.01, "tensor": [[-2.64, 0, 0.43], [0, -1.78, 0], [0.52, 0, -1.62]]}, {"site": "S2", "mean": -2.01, "tensor": [[-1.87, 0.58, -0.1], [0.69, -2.25, 0.35], [-0.09, 0.36, -1.91]]}]}, "ground_state": {"method": "r²SCAN", "program": "dft", "energy_above_hull_meV_per_atom": 3, "magnetic_order": "none"}, "notes_on_the_results": {"notes": ["The field's k-mesh was a little too coarse. So the response is corrected by two thirds of the change that r²SCAN shows from that mesh to a converged one, since HSE06's electronic permittivity changed by about that share in our tests. Uncorrected, its mean is 5.90.", "Where the gap without exact exchange is narrow or closed, as it is here, HSE06's electronic permittivity can be far off."]}, "run_times": {"this_property": ["HSE06 single point (8 atoms, 48 k-points): 40 s on 16 vCPUs (AMD EPYC).", "HSE06 DFPT permittivity and Born charges with their ground state (8 atoms, 48 k-points): 14 min on 16 vCPUs (AMD EPYC).", "r²SCAN DFPT permittivity and Born charges with their ground state, 2 runs (8 atoms): 74 s (48 k-points) and 3.3 min (128 k-points, 480-point k-mesh for the field's response in a reduced basis) on 16 vCPUs.", "Together these used 5.0 vCPU-hours."]}}